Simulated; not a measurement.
{"formula": "Na2CaPbF8", "space_group": "Pmmm", "property": "effective masses", "method": {"name": "r²SCAN without spin–orbit coupling or phonons, as the bare bands' conductivity masses, averaged over each edge's carriers at 300 K", "program": "The DFT code and BoltzTraP2 26.3.1"}, "notes": ["A carrier's mass is the harmonic mean over directions.", "The distance to the next band is the least at one k-point, among the states within 0.1 eV of the edge.", "Spin–orbit coupling on its heavy atoms can change the masses markedly.", "Values are capped at 50 mₑ. A heavier mass is only rough, and the interpolation's noise can make it far too light.", "Coordinates of k are in the reciprocal axes of the conventional cell.", "The remaining notes are on the crystal's structure and ground state.", "The gap of a halide in r²SCAN is typically 25 to 35% too narrow, by our tests."], "caution": "Some of these results are doubtful; see the notes after them.", "values": {"electron_mass_mₑ": 1.2, "electron_masses_by_direction_mₑ": {"along a": 0.93, "along b": 1.2, "along c": 1.6}, "electron_density_of_states_mass_mₑ": 1.1, "effective_density_of_conduction_states_at_300_K_per_cm3": 3e+19, "conduction_bottom_at": "Γ", "distance_to_the_next_conduction_band_eV": "over 5", "hole_mass_mₑ": 2.6, "hole_masses_by_direction_mₑ": {"along b": 0.93, "along a": 16, "along c": "over 50"}, "hole_density_of_states_mass_mₑ": 7.7, "effective_density_of_valence_states_at_300_K_per_cm3": 5.4e+20, "valence_top_at": "zone-boundary point k = (0, 0, 0.5)", "distance_to_the_next_valence_band_eV": 0.46}, "structure": {"cell": {"a": 3.785, "b": 5.465, "c": 7.589}, "sites": [["Na", "2q", 0, 0, 0.2343], ["Ca", "1f", 0.5, 0.5, 0], ["Pb", "1h", 0.5, 0.5, 0.5], ["F", "2m", 0, 0.2586, 0], ["F", "2n", 0, 0.2753, 0.5], ["F", "4v", 0.5, 0.2672, 0.2758]], "relaxed_in": "r²SCAN", "starting_structure": "a calculated one from the Alexandria database"}, "ground_state": {"method": "r²SCAN", "program": "dft", "energy_above_hull_meV_per_atom": 47, "magnetic_order": "none"}, "notes_on_the_results": {"notes": ["Electrons, whose edge lies at Γ: 0.93 mₑ along a, 1.23 along b and 1.55 along c, with a harmonic mean of 1.18. Their density-of-states mass, with all bands and valleys, is 1.14 mₑ. At the edge's own wavevector, the next band lies 6.48 eV higher. Among the states within 0.1 eV of the edge, that vertical distance falls to about 6.01 eV.", "The valence band comes within 0.02 eV of its top at Γ too.", "Holes, whose edge lies at the zone-boundary point k = (0, 0, 0.5): 0.93 mₑ along b, 16.3 along a and 9700 along c, with a harmonic mean of 2.63. Their band comes within 0.02 eV of that edge at Γ, where the gap counts as direct. Their density-of-states mass, with all bands and valleys, is 7.71 mₑ. At the edge's own wavevector, the next band lies 0.72 eV lower. Among the states within 0.1 eV of the edge, that vertical distance falls to about 0.46 eV.", "The gap of these bands, 1.82 eV, is well under HSE06's with spin–orbit coupling, 3.14, so their edges may be other states than the real ones, or have other shapes."], "on_the_method": {"known_error": "These bands' gap is far from HSE06's, which our tests don't cover, and a light band's mass can then be off by a factor of two or more."}}, "run_times": {"this_property": ["r²SCAN single point with band energies (12 atoms, 60 k-points, bands at 69 k-points): 11 s on 4 vCPUs (Intel Xeon).", "r²SCAN single point with band energies, 4 runs (12 atoms, 60 k-points): from 8 s (bands at 320 k-points) to 14 s (bands at 255 k-points) on 16 vCPUs (Intel Xeon), summing to 44 s.", "BoltzTraP2, band interpolation and Boltzmann transport (12 atoms, 2 bands, 536 irreducible k-points): 4 s on 4 vCPUs (AMD EPYC).", "Together these used 13 vCPU-minutes."]}}